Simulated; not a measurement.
{"property": "capture of carriers at a defect's level", "host": "hexagonal La₂O₃", "formula": "La2O3", "space_group": "P-3m1", "defect": "Mn on a site of La", "symbol": "Mn_La", "level": "(0/-1)", "series": ["Capture at the levels of Mn_La in hexagonal La₂O₃", "Capture at the (0/-1) level of Mn_La in hexagonal La₂O₃, alone and with a neighbouring defect", "Capture at the (0/-1) level of defects on a site of La in hexagonal La₂O₃", "Capture at the (0/-1) level of Mn on a cation's site, in several hosts"], "method": "Every value is calculated by DFT, and not measured, in our plane-wave PAW DFT code. Each is under its method's name: the screened hybrid HSE06; DD-r²SCAN, which is r²SCAN with a share of 1/ε∞ = 0.225 of unscreened exact exchange; the middle-range hybrid HISS; or plain r²SCAN, whose gap is too narrow. The cell has 120 sites, on r²SCAN's lattice, with one mean-value k-point and smooth cutoffs centred on 510 eV (HSE06 and HISS) and 540 eV (DD-r²SCAN and r²SCAN). Each charge's start came from a search of many sites, shapes and spins in r²SCAN and HSE06. HSE06 relaxed those starts. To find two states that a downhill path joins, one charge's structure is then given the other charge and relaxed. Each method relaxed both states at those spins, and followed each along the line through the minima, with closed shells kept unpolarised. Lower electronic states were searched for at both minima's structures, and not at the other points. The points take a looser SCF tolerance than the default, which moved a test's energy by under 0.2 meV. Where the carrier leaves its orbital on the defect, the difference of the two curves is extended as a straight line. Levels have Kumagai and Oba's correction (Phys. Rev. B 89, 195205), and count from that method's own band edges. The ions beyond the cell are added, as a second vibration that a point charge displaces, to the relaxation energies, Huang–Rhys factors, light, barriers and cross-sections. Cross-sections follow Alkauskas, Yan and Van de Walle (Phys. Rev. B 90, 075202), on each method's anharmonic curves. All take HSE06's electron–phonon coupling with the bands within 26 meV of the edge, uncorrected for the cell's charge, and a point charge's Sommerfeld factor at HSE06's harmonic mean mass. That analysis is by our own code. There is no spin–orbit coupling, dispersion term, vibrational entropy or narrowing of the gap by vibrations.", "lab_check": {"result": "This kind missed most of the marks that were set before it was compared with measurements. Only its levels passed. The figures are HSE06's, mostly for Si, Ge and GaN, and no gate oxide or silicon nitride was checked.", "levels": "Passed in HSE06 and DD-r²SCAN, and missed in the other two. 55 of 57 were found, and missed by 0.13 eV on average (10% of the gap), and by up to 0.67. DD-r²SCAN's missed by 0.13, HISS's by 0.18 and r²SCAN's by 0.28. Differences within a host missed by 0.14 eV, which is 90% of their mean size, though those over 0.2 eV had the right sign in 93% of pairs. The only three in oxides (Ga₂O₃ and ZnO) were all about 0.4 eV too shallow (34 to 71% of their depth). HSE06's gaps of GaN and AlN are 8% too narrow, and the other hybrids' 5 to 16% too wide. Oxides' gaps may be further off.", "relaxation_energies": "Missed. 20 were too large by 0.17 eV on average (53% of the measured mean), as an offset and not a factor, and the other hybrids' were larger still. In GaN about 0.07 eV of that comes from how the measured ones are defined. Changes within a host were good to 28%, and those over 0.1 eV had the right sign in 96% of pairs. Ten phonon energies were 37% too low, largely as they leave out the ions beyond the cell.", "light": "Missed. All 16 energies were too low, by 0.45 eV on average (17%; DD-r²SCAN's missed by 12% and HISS's by 11%) and by up to 1.3 in ZnO, though changes over 0.2 eV within a host all had the right sign. Ten widths in GaN were within 11% on average, but their order was unreliable.", "cross_sections": "Missed badly. 30 of 44 got a value. The 16 that release under three times their relaxation energy were off by a median factor of 10, and by up to 10⁵. The other 14 were off by a median factor of about 6,000, and by up to 10¹⁰ or more, nearly all too low, as were all 7 at attractive centres.", "barriers": "Missed. The cross-sections' own had a value for only 11, which missed by 0.02 eV on average, or as much as their size. Of the 16 classical barriers on the curves, 8 were under 0.1 eV, and the rest were 0.12 to 2.3 eV. So a high barrier or a small cross-section here doesn't show that the real capture is slow."}, "known_error": "A random sample, of 69 levels of 25 defects, was repeated in HSE06 in a cell about twice as large, at one k-point. In gaps over 2 eV the levels moved by 0.3% of the gap on average, the relaxation energies by 1.5% of their mean and the barriers by 5% of theirs. In narrower gaps those were 1.3%, 7% and 27%, the last mostly in a few cases. Cross-sections typically moved under twofold, but at worst by over 10⁵ (in Ge). By the later, fuller set of those repeats, about one in nine distances between the minima, and one in seven Huang–Rhys factors, moved by 10% or more. Searching 26 crossings in all coordinates changed their barriers by about 20% of their mean, and lowered 5 by over 0.1 eV. In a small cell, VASP's HSE06 repeated 172 sums of the two relaxation energies to 0.3% of their mean in the wider gaps, and to 0.5% in the narrower. In one more it ended in another electronic state, and was 55% higher. A barrier that rests on an extended curve is rough. Searching 47 defects again, with three times the random moves, found a state that was over 0.1 eV lower at 5 of their 154 stable charges (3%), all in oxides.", "definitions": "Q is the mass-weighted distance along the straight line from the higher charge's minimum (x = 0) to the lower's (x = 1). A charge's relaxation energy is its energy at the other's structure above its own minimum. Its phonon energy is from the cell's curvature along Q about that minimum, and its Huang–Rhys factor counts the phonons in its relaxation. A barrier on the curves is the least classical energy at which the two states meet, with the carrier at its band's edge. Tunnelling or a crossing off the line can make a real activation energy far lower, and a repulsive centre's field adds to it. Marcus's is (released − λ)²/4λ, for the mean relaxation energy λ, where the two are within twofold. A capture is inverted if it releases more than the final charge's relaxation energy. Light's energies are vertical ones, between the level and that band's edge. They're given where they lie in the gap and both charges keep the carrier on the defect, and don't show that it glows. A width is at half height, for a Gaussian. It takes one vibration along the line for all those in the cell, and so is narrower than they would give wherever soft and stiff ones both take part. A cross-section is for direct capture by many phonons alone, into one final structure, and is the coefficient over √(3kT/m), with the density-of-states mass. It leaves out capture through excited or hydrogen-like states, other vibrations, Auger capture and light, so a real one can be far larger. The carrier is taken to be in its band, though many oxides trap holes by themselves. A host's atom between the sites, with an empty site beside it, has sometimes just swung aside by about 1 Å, with its bonds whole. A small v is a vacancy.", "notes_with_values_in_HSE06_unless_they_name_another_method": ["In this host HSE06 traps a hole with no defect, about 0.29 eV from its band's edge. So a defect binds one only by as much as its level is deeper than that.", "Some of these results are doubtful; see the notes after them."], "band_gap_eV": {"HSE06": 5.24, "DD-r²SCAN": 6.03, "HISS": 5.89, "r²SCAN": 4.23}, "level_above_valence_band_eV": {"HSE06": 2.3, "DD-r²SCAN": 2.6, "HISS": 2.57, "r²SCAN": 1.93}, "distance_between_the_minima_u½Å": {"HSE06": 9.18, "DD-r²SCAN": 8.82, "HISS": 8.91, "r²SCAN": 8.73}, "longest_move_of_an_atom_Å": {"HSE06": 0.83, "DD-r²SCAN": 0.81, "HISS": 0.82, "r²SCAN": 0.81}, "part_of_each_relaxation_energy_from_ions_beyond_the_cell_eV": 0.31, "states": [{"charge": 0, "net_spin_μB": 4, "structure_in_HSE06": "One Mn lies 0.93 Å from a 7-fold site of La, with 4 O at 1.89 to 1.93 Å.", "relaxation_energy_eV": {"HSE06": 1.9, "DD-r²SCAN": 1.88, "HISS": 2.04, "r²SCAN": 1.59}, "phonon_energy_meV": {"HSE06": 36, "DD-r²SCAN": 36, "HISS": 37, "r²SCAN": 35}, "Huang_Rhys_factor": {"HSE06": 49.0, "DD-r²SCAN": 48.0, "HISS": 51.0, "r²SCAN": 42.0}}, {"charge": -1, "net_spin_μB": 5, "structure_in_HSE06": "One Mn lies 0.62 Å from a 7-fold site of La, with 4 O at 2.07 to 2.15 Å.", "relaxation_is_a_rough_one_from_an_extended_curve_in": "r²SCAN", "relaxation_energy_eV": {"HSE06": 2.49, "DD-r²SCAN": 2.58, "HISS": 2.73, "r²SCAN": 2.2}, "phonon_energy_meV": {"HSE06": 25, "DD-r²SCAN": 25, "HISS": 26, "r²SCAN": 25}, "Huang_Rhys_factor": {"HSE06": 93.0, "DD-r²SCAN": 94.0, "HISS": 99.0, "r²SCAN": 81.0}}], "electron_capture": {"reaction": "Mn_La(0) + e⁻ → Mn_La(-1)", "centre": "neutral", "energy_released_eV": {"HSE06": 2.94, "DD-r²SCAN": 3.44, "HISS": 3.32, "r²SCAN": 2.3}, "barrier_rests_on_an_extended_curve_in": "HSE06 and r²SCAN", "barrier_on_the_curves_eV": {"HSE06": 0.06, "HISS": 0.09, "r²SCAN": 0.0}, "Marcus's_barrier_eV": {"HSE06": 0.06, "DD-r²SCAN": 0.16, "HISS": 0.09, "r²SCAN": 0.02}, "emitted_light_eV": {"HSE06": 0.44, "DD-r²SCAN": 0.86, "HISS": 0.59}, "its_width_at_0_K_eV": {"DD-r²SCAN": 0.48}, "absorbed_light_that_frees_the_carrier_eV": {"HSE06": 4.83, "DD-r²SCAN": 5.31, "HISS": 5.36, "r²SCAN": 3.89}, "doubts_on_the_cross_section": "In HSE06, DD-r²SCAN and HISS the curves cross close to the minimum at which the coupling was taken, where a coupling that is linear in the move vanishes, so the cross-section may be off tenfold or more, mostly by being too small.", "direct_multiphonon_cross_section_at_300_K_cm²": {"HSE06": 1.8e-16, "DD-r²SCAN": 9.1e-18, "HISS": 9.8e-17}, "its_range_among_the_hybrids_in_decades": 1.3, "in_HSE06": {"coupling_eV_per_u½Å": 0.041, "coupling_taken_at": "Mn_La(0)", "Sommerfeld_factor_at_300_K": 1.0, "coefficient_at_300_K_cm³_per_s": 2e-09, "cross_section_cm²": {"150 K": 1.5e-16, "450 K": 2.1e-16}, "its_activation_energy_near_300_K_eV": 0.01}}, "hole_capture": {"reaction": "Mn_La(-1) + h⁺ → Mn_La(0)", "centre": "attractive", "energy_released_eV": {"HSE06": 2.3, "DD-r²SCAN": 2.6, "HISS": 2.57, "r²SCAN": 1.93}, "barrier_rests_on_an_extended_curve_in": "HSE06 and r²SCAN", "barrier_on_the_curves_eV": {"HSE06": 0.05, "DD-r²SCAN": "not found, as the level stops moving", "HISS": "not found, as the level stops moving", "r²SCAN": 0.04}, "Marcus's_barrier_eV": {"HSE06": 0.0, "DD-r²SCAN": 0.02, "HISS": 0.0, "r²SCAN": 0.0}, "emitted_light_eV": {"HSE06": 0.41, "DD-r²SCAN": 0.72, "HISS": 0.53, "r²SCAN": 0.33}, "absorbed_light_that_frees_the_carrier_eV": {"HSE06": 4.79, "DD-r²SCAN": 5.17, "HISS": 5.3}, "doubts_on_the_cross_section": "With the coupling at Mn_La(-1) instead, HSE06 gives 3.7e-16 cm², though that coupling may be another orbital's. A value over 1.9e-14 cm² passes what s-wave scattering allows at 300 K, so it only shows that the capture is very fast.", "direct_multiphonon_cross_section_at_300_K_cm²": {"HSE06": 1.5e-13, "r²SCAN": 2.2e-13}, "in_HSE06": {"coupling_eV_per_u½Å": 0.015, "coupling_taken_at": "Mn_La(0)", "Sommerfeld_factor_at_300_K": 8.5, "coefficient_at_300_K_cm³_per_s": 1.2e-06, "cross_section_cm²": {"150 K": 2.3e-13, "450 K": 1.3e-13}, "its_activation_energy_near_300_K_eV": -0.01}}, "agreement_between_methods": {"the_level_lies": {"in the gap's lower half": "HSE06, DD-r²SCAN, HISS and r²SCAN"}, "the_lower_barrier_on_the_curves_is": {"neither, within 0.05 eV or both too high": "HSE06 and r²SCAN"}, "the_electron's_capture_is": {"inverted": "HSE06, DD-r²SCAN, HISS and r²SCAN"}, "the_hole's_capture_is": {"inverted": "HSE06, DD-r²SCAN, HISS and r²SCAN"}, "range_of_λ_among_the_hybrids_as_percent_of_its_mean": 8}, "atoms_in_HSE06": {"orbital_that_takes_the_carrier": "By Löwdin's projections at x = 0.43 and one k-point, which can make like atoms differ, it has 47% on Mn1 (mostly d), 13% on O3 (mostly p), 12% on O4 (mostly p), 9% on O2 (mostly p) and 9% on O1 (mostly p), and 1% on the half of the atoms that is furthest from the defect.", "bonds_and_near_distances_that_change_most_Å_from_0_to_-1": ["O4–Mn1 1.926 → 3.396", "O5–Mn1 3.151 → 2.076", "O4–La6 3.296 → 2.429", "O3–La7 3.900 → 3.377", "La5–O7 2.975 → 2.661", "O6–La8 2.911 → 2.638"], "columns": "atom | place at x = 0, in Å from the defect's middle | move to x = 1, in Å | moments at x = 0 and 1, in μB | Bader charges likewise", "nearest_atoms": ["Mn1 | 0.00 0.00 0.00 | 0.71 0.40 -0.17 | 3.69 4.54 | 1.75 1.45", "O1 | -1.16 1.47 -0.18 | 0.07 -0.04 -0.04 | 0.05 0.07 | -1.34 -1.42", "O2 | 0.69 -1.75 -0.20 | 0.02 0.07 -0.03 | 0.05 0.07 | -1.34 -1.42", "O3 | 0.57 0.33 -1.80 | 0.14 0.07 -0.51 | 0.04 0.07 | -1.35 -1.41", "O4 | -0.99 -0.57 1.55 | -0.53 -0.32 0.50 | 0.04 0.01 | -1.38 -1.46", "O5 | 2.73 1.55 -0.19 | -0.23 -0.12 -0.04 | 0.01 0.07 | -1.38 -1.42", "La1 | -1.27 -3.03 0.44 | 0.04 0.10 0.00 | 0.01 0.01 | 2.13 2.14", "La2 | -3.26 0.42 0.45 | 0.12 -0.05 -0.01 | 0.01 0.01 | 2.13 2.14", "La3 | 0.72 -1.89 -2.71 | -0.01 -0.01 0.00 | 0.01 0.01 | 2.14 2.13", "La4 | -1.28 1.57 -2.71 | -0.01 -0.02 0.01 | 0.01 0.01 | 2.14 2.12", "La5 | 2.60 1.46 -2.53 | 0.11 0.08 -0.17 | 0.01 0.01 | 2.14 2.12", "O6 | 2.54 -0.71 -4.07 | 0.24 -0.07 -0.15 | 0.00 0.00 | -1.47 -1.47", "La6 | -3.31 -1.92 3.47 | 0.08 0.04 0.00 | 0.00 0.00 | 2.12 2.13", "La7 | 0.70 0.42 -5.70 | 0.00 -0.01 0.01 | 0.00 0.00 | 2.13 2.12", "O7 | 4.74 2.66 -4.21 | -0.09 -0.01 0.07 | 0.00 0.00 | -1.47 -1.47", "La8 | 4.69 0.43 -5.67 | -0.05 -0.06 -0.01 | 0.00 0.00 | 2.14 2.13"]}, "curves_in_HSE06": {"columns": "x | Q in u½Å | the cell's energy in eV above its own minimum, of Mn_La(0) | of Mn_La(-1). Brackets mark a point that the curve leaves out, as one charge's electrons are changing their state there or before it, and a dash one that wasn't obtained.", "points": ["-0.33 | -3.04 | 2.659 | –", "-0.26 | -2.43 | 1.449 | –", "-0.19 | -1.74 | 0.623 | (3.601)", "-0.15 | -1.34 | 0.330 | (3.199)", "0.00 | 0.00 | 0.000 | 2.183", "0.14 | 1.31 | 0.160 | 1.595", "0.29 | 2.62 | 0.465 | 1.192", "0.43 | 3.94 | 0.772 | 0.862", "0.57 | 5.25 | 1.029 | 0.566", "0.71 | 6.56 | 1.231 | 0.300", "0.86 | 7.87 | 1.406 | 0.091", "1.00 | 9.18 | (1.589) | 0.000", "1.19 | 10.90 | (1.729) | 0.264", "1.27 | 11.67 | – | 0.642", "1.37 | 12.60 | – | 1.462", "1.46 | 13.42 | – | 2.675"]}, "host_crystal": {"primitive_cell_Å": ["3.9352 0.0000 0.0000", "-1.9676 3.4080 0.0000", "0.0000 0.0000 6.1270"], "supercell_matrix": [[2, 4, 0], [2, -2, 0], [-1, -2, -2]], "nearest_image_Å": 13.6, "means_over_directions_in_r²SCAN": {"optical_permittivity": 4.45, "static_permittivity": 26.2, "mean_longitudinal_optical_phonon_meV": 64}, "masses_of_one_band_and_valley_in_HSE06": {"electron": {"density_of_states": 1.0, "harmonic_mean": 1.0}, "hole": {"density_of_states": 2.3, "harmonic_mean": 1.9}}}, "notes_on_the_results": {"notes_with_values_in_HSE06_unless_they_name_another_method": ["At the other charge's structure Mn_La(-1) has a lower electronic state than the one whose values are given: by 0.20 eV in HSE06 (net spin 3 μB) and 0.15 eV in HISS (net spin 3 μB).", "In HSE06, DD-r²SCAN, HISS and r²SCAN the carrier changes its orbital on the defect between the minima. The curves keep to one orbital, so barriers beyond that change are less sure.", "In HSE06, DD-r²SCAN, HISS and r²SCAN an atom moves by over 0.6 Å, so one straight vibration describes the change only roughly.", "In DD-r²SCAN and HISS the level stops moving along the line before it reaches the valence band. An excited state, which an extended curve may follow, or other motions could still take it there, so this doesn't show that holes are captured slowly."]}, "run_times": ["HSE06 relaxation and search for lower electronic states in our DFT code, 3 runs (120 atoms): 27 to 35 s each on one H100.", "HSE06 in our DFT code: both charges' relaxations, the points of both curves, and the searches for lower electronic states (120 atoms): 241 s on one H100.", "HSE06 relaxation of the perfect supercell, and band edges in the primitive cell, in our DFT code (120 atoms): 19 s on one H200.", "HSE06 electron–phonon couplings with the band edges in our DFT code (120 atoms): 235 s on one H100.", "DD-r²SCAN in our DFT code: both charges' relaxations, the points of both curves, and the searches for lower electronic states (120 atoms): 333 s on one H100.", "DD-r²SCAN relaxation of the perfect supercell, and band edges in the primitive cell, in our DFT code (120 atoms): 19 s on one H200.", "HISS in our DFT code: both charges' relaxations, the points of both curves, and the searches for lower electronic states (120 atoms): 318 s on one H100.", "HISS relaxation of the perfect supercell, and band edges in the primitive cell, in our DFT code (120 atoms): 31 s on one H200.", "r²SCAN in our DFT code: both charges' relaxations, the points of both curves, and the searches for lower electronic states (120 atoms): 1,225 s on 32 vCPUs (Intel Xeon).", "r²SCAN relaxation of the perfect supercell, and band edges in the primitive cell, in our DFT code (120 atoms): 18 s on 32 vCPUs (AMD EPYC)."]}